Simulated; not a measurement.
{"formula": "NaAlH4", "space_group": "I4_1/a", "property": "refractive index and optical absorption", "method": {"name": "r²SCAN by independent particles, moved to HSE06's gap, without excitons, local fields, phonons or spin–orbit coupling", "program": "dft", "known_error": "In our tests on 54 crystals with direct gaps over 1.2 eV, it missed the refractive index measured below the gap by 3% on average, while Abbe numbers were about a quarter too high, and absorption near the edge was often only half the measured."}, "notes": ["Coordinates of k are in the reciprocal axes of the conventional cell.", "The remaining notes are on the crystal's structure and ground state.", "The gap in r²SCAN is typically 20 to 30% too narrow, by our tests."], "caution": "The crystal's structure or ground state is in some doubt; see the notes after the results.", "structure": {"origin_choice": 2, "cell": {"a": 4.957, "c": 11.052}, "sites": [["Na", "4a", 0, 0.25, 0.125], ["Al", "4b", 0, 0.25, 0.625], ["H", "16f", 0.1403, 0.013, 0.7055]], "relaxed_in": "r²SCAN", "starting_structure": "a measured one from the Crystallography Open Database"}, "values": {"refractive_index_at_long_wavelengths": 1.71, "electronic_permittivity": 2.94, "refractive_index_at_589_nm": 1.75, "refractive_index_at_589_nm_by_polarisation": {"across c": 1.75, "along c": 1.76}, "birefringence_at_long_wavelengths": 0.015, "birefringence_at_589_nm": 0.017, "abbe_number": 28, "onset_of_direct_absorption_at_1_per_μm_eV": 6.14, "onset_above_band_gap_eV": 0.34, "onset_of_direct_absorption_at_10_per_μm_eV": 6.39, "direct_absorption_at_589_nm_per_μm": 0, "efficiency_of_an_ideal_solar_cell_0.5_μm_thick_by_direct_absorption_percent": 0.0}, "ground_state": {"method": "r²SCAN", "program": "dft", "energy_above_hull_meV_per_atom": 0, "magnetic_order": "none"}, "notes_on_the_results": {"notes": ["Every transition is moved up by 0.61 eV, which makes the least direct gap 5.96 eV, as in HSE06. The band gap in HSE06 is 5.81 eV, and without phonons nothing is absorbed between the two.", "The transition across r²SCAN's least direct gap, at a point near k = (0, 0, 0.28), is forbidden or nearly so: its Kane energy 2|p|²/m is under 0.01 eV. The first transition at that point whose mean Kane energy is 1 eV or more lies 1.32 eV higher.", "Some polarisation reaches 1 per μm at 6.10 eV, and at 6.19 eV all of them do, a spread of 0.09 eV. By axis, it is first reached at 6.19 eV across c and 6.10 eV along c.", "Up to 13 eV, the mean ε₂, smoothed, has a peak of 10 at 7.8 eV.", "The onsets share the error of HSE06's gap. In our tests on crystals other than halides to which it gave 4 to 6 eV, HSE06 missed 14 measured band gaps by 0.4 eV on average, nearly always too narrow, and 28 edges of absorption by as much, either way.", "The remaining notes are on the crystal's structure and ground state.", "Its volume ends 5% smaller than in the measured structure from which it began, which is beyond the usual error.", "Only estimates put some other structures of this formula higher, so one may still be lower. They rest partly on a stored DFT result in the DFT code's r²SCAN, and partly on structures that a learned potential relaxed, and DFT didn't."]}, "run_times": {"this_property": ["HSE06 single point with band energies (12 atoms, 4×4×4 k-mesh, bands at 5 k-points): 17 s on 16 vCPUs (AMD EPYC).", "r²SCAN single point with independent-particle optics, 2 runs (12 atoms, 128 k-points): 5 s (1 k-point for the optics, 22 empty bands) and 21 s (32 empty bands) on 4 vCPUs (AMD EPYC).", "Together these used 6.3 vCPU-minutes."]}}